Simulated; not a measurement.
{"formula": "LiBeH3", "space_group": "P-1", "property": "relaxed structure and formation energy", "method": {"name": "r²SCAN", "program": "dft", "known_error": "On compounds other than oxides and halides in our tests, it missed measured formation enthalpies by 0.06 eV per atom and volumes by 1.6% on average. Its competing phases and elements may have used any of our builds. Put on one zero, their energies agreed within 0.13 meV per atom in nine of ten, but about one magnetic run in fifty ended in another state."}, "notes": ["A learned potential took the relaxation's first steps, and DFT finished it. No distortion of lower symmetry was looked for, except any that an order of spins or orbitals brings, so the crystal may be unstable against one.", "The hull is built from a list of measured and predicted phases of these elements, in the same method. Most of those were relaxed by a learned potential and then loosely by DFT, which in a few left the potential's cell as it was.", "The formation energy leaves out zero-point energy, which matters with so much hydrogen.", "A label such as Li1 counts that element's sites, in the structure's order.", "The formation energy is relative to bcc Li, hcp Be and H₂ molecules.", "The relaxed crystal is itself among the listed phases, one from the Materials Project.", "The gap in r²SCAN is typically 20 to 30% too narrow, by our tests."], "structure": {"cell": {"a": 6.037, "b": 6.163, "c": 6.802, "alpha": 103.87, "beta": 97.1, "gamma": 90.35}, "sites": [["Li", "2i", 0.0116, 0.2516, 0.0056], ["Li", "2i", 0.2418, 0.9318, 0.6874], ["Li", "2i", 0.2538, 0.4254, 0.7023], ["Be", "2i", 0.2253, 0.1166, 0.317], ["Be", "2i", 0.2285, 0.548, 0.3249], ["Be", "2i", 0.4361, 0.7814, 0.125], ["H", "2i", 0.0262, 0.0363, 0.186], ["H", "2i", 0.0284, 0.5639, 0.1964], ["H", "2i", 0.2043, 0.1345, 0.5213], ["H", "2i", 0.2237, 0.6337, 0.5355], ["H", "2i", 0.2928, 0.7292, 0.9373], ["H", "2i", 0.2894, 0.3202, 0.2708], ["H", "2i", 0.33, 0.2231, 0.8889], ["H", "2i", 0.4223, 0.6343, 0.2608], ["H", "2i", 0.4227, 0.0018, 0.2569]], "relaxed_in": "r²SCAN", "before_relaxation": {"source": "a calculated one from the Alexandria database", "space_group": "P-1", "cell": {"a": 6.022, "b": 6.139, "c": 6.784, "alpha": 104.02, "beta": 97.27, "gamma": 90.39}, "sites": [["Li", "2i", 0.0104, 0.2521, 0.0043], ["Li", "2i", 0.239, 0.9326, 0.6849], ["Li", "2i", 0.2538, 0.4271, 0.7027], ["Be", "2i", 0.2248, 0.1178, 0.3163], ["Be", "2i", 0.2276, 0.5477, 0.3251], ["Be", "2i", 0.4347, 0.7824, 0.1279], ["H", "2i", 0.025, 0.0368, 0.1837], ["H", "2i", 0.0272, 0.5629, 0.1948], ["H", "2i", 0.1998, 0.1365, 0.5207], ["H", "2i", 0.2214, 0.6335, 0.5364], ["H", "2i", 0.2927, 0.7291, 0.9375], ["H", "2i", 0.2945, 0.3203, 0.2687], ["H", "2i", 0.3304, 0.223, 0.8881], ["H", "2i", 0.4237, 0.6359, 0.2653], ["H", "2i", 0.4251, 0.0043, 0.2611]]}}, "values": {"formation_energy_eV_per_atom": -0.277, "energy_above_hull_meV_per_atom": 1, "cohesive_energy_eV_per_atom": 2.75, "band_gap_eV": 5.4, "gap_is_direct": false, "least_direct_gap_eV": 5.47, "density_g_per_cm3": 0.78, "volume_Å3_per_atom": 8.12, "magnetic_order": "none", "dimensions_of_bonding": 3, "is_polar": false, "nearest_neighbours_Å": {"Be–H": 1.39, "Li–H": 1.87}, "neighbours": {"Li1": "7 H at 1.92 to 2.26 Å", "Li2": "6 H (5 at 1.87 to 2.03 and 1 at 2.33 Å) [LiH₆ octahedron, uneven bonds, angles 66 to 112°]", "Li3": "6 H at 1.90 to 2.14 Å [LiH₆ octahedron, uneven bonds, angles 67 to 106°]", "Be1, Be2 and Be3": "4 H at 1.39 to 1.45 Å [BeH₄ tetrahedron, angles 95 to 117°]", "H1, H2 and H7": "1 Be at 1.41 to 1.43 Å and 3 Li at 1.91 to 2.16 Å", "H3 and H4": "1 Be at 1.39 to 1.41 Å and 2 Li at 1.87 to 1.91 Å", "H5": "1 Be at 1.42 Å and 3 Li (1 at 1.92, 1 at 2.14 and 1 at 2.33 Å)", "H6 and H9": "2 Be at 1.43 to 1.45 Å (128 to 136° apart) and 1 Li at 2.03 to 2.26 Å", "H8": "2 Be at 1.44 and 1.45 Å (129° apart) and 1 Li at 1.99 Å"}, "shortest_distances_of_other_pairs_Å": {"Li–Be": 2.59, "Be–Be": 2.6, "Li–Li": 3.02}, "lowest_mixture_of_other_formulas": [{"formula": "Li2BeH4", "space_group": "P2_1/c", "share_of_atoms": 0.7, "formation_energy_eV_per_atom": -0.357, "structure_is_from": "the Materials Project"}, {"formula": "BeH2", "space_group": "Ibam", "share_of_atoms": 0.3, "formation_energy_eV_per_atom": -0.09, "structure_is_from": "the Materials Project"}], "energy_above_that_mixture_meV_per_atom": 1}, "measured": ["Measured on LiBeH3 (Pnma): volume 6.30 Å³/atom (diffraction)."], "notes_on_the_results": {"notes": ["Through its 7 H, Li1 shares edges with 6 Li and 2 Be, and corners with 4 Be. Through their 6 H, Li2 and Li3 each share edges with 4 Li and 1 Be, and corners with 5 Be. Through their 4 H, Be1 and Be2 each share an edge with 1 Li, and corners with 5 Li and 2 Be (Be–H–Be 128 to 136°). Through its 4 H, Be3 shares edges with 2 Li, and corners with 4 Li and 2 Be (Be–H–Be 128 to 129°).", "Another structure of this formula, one from the Materials Project in space group P2_1/c, is level with the crystal, and has nearly the same volume.", "No moments survive from a start with parallel spins.", "The band gap is indirect, from a point near k = (0.19, 0.06, 0.1) to the zone-boundary point k = (0.5, 0, −0.5). The least direct gap lies at the zone-boundary point k = (0.5, 0, 0). Here k is in the reciprocal axes of the conventional cell."]}, "run_times": {"relaxation_and_ground_state": ["The learned potential PET-MAD, first guess at the structure, which DFT may not use (30 atoms): 14 s on 4 vCPUs (Intel Xeon).", "r²SCAN single point, 2 runs (30 atoms): 6 s (36 k-points, spin-polarised) and 8 s (168 k-points) on 16 vCPUs.", "r²SCAN relaxation (30 atoms, 36 k-points, 5 steps): 9 s on 16 vCPUs (AMD EPYC).", "r²SCAN single point with band energies, 3 runs (30 atoms, 36 k-points): from 5 s (bands at 61 k-points) to 6 s (bands at 156 k-points) on 16 vCPUs (AMD EPYC), summing to 16 s.", "Together these used 11 vCPU-minutes."]}}